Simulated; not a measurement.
{"formula": "MgAl2Si6O16", "space_group": "P1", "property": "dielectric response", "method": {"name": "r²SCAN perturbation theory, at 0 K", "program": "dft", "known_error": "In our tests against measurements, in r²SCAN, electronic permittivities of main-group and closed-shell compounds were typically 4% too high (65 crystals), and static ones under 20 were 4% off (85, mostly measured at room temperature)."}, "notes": ["The indices and the reflectance, at normal incidence, hold well below the gap and above the vibrations, and the polarisability is by Clausius and Mossotti's relation. A single permittivity is a mean over directions, and the single index and the reflectance follow from the mean electronic permittivity. The principal indices are listed lowest first, and the birefringence is their spread.", "Tensors have x along a and y in the plane of a and b, and a Born tensor is that of the atom at its site's listed position, with a row for each direction of the field. An element's sites are numbered in the structure's order.", "The listed frequencies are harmonic, at Γ and transverse, with each degenerate set given once. Stability away from Γ wasn't calculated.", "The static permittivity is for a cell that keeps its shape, so it leaves out any part from a piezoelectric strain.", "The remaining notes are on the crystal's structure and ground state.", "The gap in r²SCAN is typically 20 to 30% too narrow, by our tests."], "values": {"static_permittivity": 4.53, "electronic_permittivity": 2.28, "ionic_permittivity": 2.25, "refractive_index": 1.51, "principal_refractive_indices": [1.505, 1.508, 1.517], "birefringence": 0.012, "reflectance_below_the_gap": 0.041, "electronic_polarisability_Å3_per_formula_unit": 24.6, "static_permittivity_tensor": [[4.58, -0.07, 0.34], [-0.07, 4.29, 0.02], [0.34, 0.02, 4.73]], "electronic_permittivity_tensor": [[2.27, 0, 0], [0, 2.28, 0.01], [0, 0.01, 2.29]], "born_charges_e": [{"site": "Mg", "mean": 1.97, "tensor": [[2.0, 0.1, 0.04], [0.15, 1.85, 0.1], [0.12, 0.02, 2.07]]}, {"site": "Al1", "mean": 2.66, "tensor": [[2.47, -0.03, -0.15], [0.19, 2.63, -0.26], [-0.25, 0.03, 2.87]]}, {"site": "Al2", "mean": 2.71, "tensor": [[2.64, 0.13, -0.19], [0.01, 2.91, 0.09], [0.06, -0.02, 2.59]]}, {"site": "Si1", "mean": 3.35, "tensor": [[3.41, -0.01, 0.04], [0.24, 3.28, 0.22], [-0.04, 0.22, 3.38]]}, {"site": "Si2", "mean": 3.25, "tensor": [[3.23, 0.22, -0.22], [-0.04, 3.25, -0.18], [0.03, 0.27, 3.25]]}, {"site": "Si3", "mean": 3.11, "tensor": [[3.01, -0.2, 0.13], [-0.07, 3.08, -0.05], [-0.25, -0.01, 3.24]]}, {"site": "Si4", "mean": 3.12, "tensor": [[3.24, 0.03, 0.05], [-0.1, 3.13, 0.34], [0.18, 0.14, 2.98]]}, {"site": "Si5", "mean": 3.47, "tensor": [[3.4, 0.12, 0.06], [-0.24, 3.5, 0.22], [0.14, 0.03, 3.52]]}, {"site": "Si6", "mean": 3.26, "tensor": [[3.22, -0.05, 0.13], [0.18, 3.26, -0.06], [-0.12, -0.27, 3.29]]}, {"site": "O1", "mean": -1.69, "tensor": [[-2.04, -0.42, -0.48], [-0.45, -1.39, -0.08], [-0.51, -0.04, -1.64]]}, {"site": "O2", "mean": -1.66, "tensor": [[-1.16, -0.23, 0.15], [-0.32, -2.4, 0.47], [0.19, 0.41, -1.4]]}, {"site": "O3", "mean": -1.61, "tensor": [[-1.19, 0.09, 0.26], [0.07, -1.31, -0.32], [0.41, -0.46, -2.33]]}, {"site": "O4", "mean": -1.67, "tensor": [[-1.03, 0.04, 0.12], [0.04, -1.42, -0.57], [0.13, -0.66, -2.58]]}, {"site": "O5", "mean": -1.7, "tensor": [[-2.27, 0.45, -0.12], [0.46, -1.21, 0.06], [-0.14, 0.09, -1.62]]}, {"site": "O6", "mean": -1.7, "tensor": [[-1.13, -0.13, 0.06], [-0.08, -2.6, 0.6], [0.06, 0.47, -1.37]]}, {"site": "O7", "mean": -1.77, "tensor": [[-2.55, -0.67, -0.7], [-0.69, -1.35, -0.33], [-0.74, -0.32, -1.39]]}, {"site": "O8", "mean": -1.7, "tensor": [[-2.41, -0.56, 0.68], [-0.57, -1.3, 0.24], [0.66, 0.22, -1.4]]}, {"site": "O9", "mean": -1.59, "tensor": [[-1.93, 0.51, 0.31], [0.53, -1.44, -0.09], [0.3, -0.08, -1.4]]}, {"site": "O10", "mean": -1.72, "tensor": [[-1.05, 0.12, 0.01], [0.26, -2.74, -0.74], [0.02, -0.66, -1.39]]}, {"site": "O11", "mean": -1.68, "tensor": [[-1.43, -0.03, -0.26], [-0.03, -1.34, 0.27], [-0.35, 0.37, -2.27]]}, {"site": "O12", "mean": -1.71, "tensor": [[-1.04, 0.1, -0.12], [0.11, -1.36, 0.58], [-0.11, 0.63, -2.72]]}, {"site": "O13", "mean": -1.66, "tensor": [[-2.07, -0.44, 0.34], [-0.47, -1.4, 0.17], [0.33, 0.18, -1.51]]}, {"site": "O14", "mean": -1.63, "tensor": [[-1.13, -0.06, -0.09], [-0.07, -2.39, -0.55], [-0.1, -0.41, -1.38]]}, {"site": "O15", "mean": -1.67, "tensor": [[-2.1, 0.53, 0.55], [0.52, -1.47, -0.18], [0.55, -0.17, -1.44]]}, {"site": "O16", "mean": -1.73, "tensor": [[-2.08, 0.4, -0.6], [0.38, -1.77, 0.08], [-0.57, 0.03, -1.35]]}], "infrared_active_frequencies_cm-1": [52, 66, 83, 100, 108, 127, 142, 158, 167, 171, 194, 206, 214, 227, 245, 257, 262, 271, 286, 289, 302, 312, 322, 328, 347, 353, 362, 371, 377, 393, 404, 411, 424, 426, 435, 446, 452, 461, 471, 477, 496, 517, 532, 583, 588, 626, 643, 661, 699, 722, 737, 750, 755, 783, 807, 822, 867, 944, 956, 1006, 1039, 1056, 1058, 1085, 1106, 1116, 1133, 1143, 1171, 1184, 1203, 1213], "permittivity_that_each_adds": [0.01, 0.1, 0.01, 0.01, 0.0, 0.0, 0.01, 0.0, 0.03, 0.01, 0.05, 0.02, 0.02, 0.03, 0.04, 0.01, 0.06, 0.02, 0.02, 0.01, 0.01, 0.02, 0.01, 0.01, 0.0, 0.03, 0.02, 0.01, 0.01, 0.02, 0.02, 0.09, 0.0, 0.18, 0.15, 0.06, 0.07, 0.06, 0.01, 0.06, 0.1, 0.05, 0.07, 0.02, 0.03, 0.0, 0.02, 0.01, 0.02, 0.02, 0.01, 0.0, 0.01, 0.01, 0.0, 0.0, 0.05, 0.03, 0.06, 0.04, 0.09, 0.04, 0.0, 0.06, 0.01, 0.01, 0.09, 0.01, 0.01, 0.02, 0.01, 0.01], "other_optical_frequencies_cm-1": [], "highest_polar_longitudinal_frequency_cm-1": 1252}, "structure": {"cell": {"a": 5.103, "b": 8.197, "c": 8.265, "alpha": 88.02, "beta": 89.12, "gamma": 85.61}, "sites": [["Mg", "1a", -0.0093, -0.0064, 0.0057], ["Al", "1a", 0.0727, 0.0368, 0.6625], ["Al", "1a", 0.7637, 0.7348, 0.1913], ["Si", "1a", 0.1948, 0.4015, 0.5255], ["Si", "1a", 0.2683, 0.2539, 0.189], ["Si", "1a", 0.267, 0.8916, 0.3342], ["Si", "1a", 0.5765, 0.8895, 0.831], ["Si", "1a", 0.7009, 0.5427, 0.6767], ["Si", "1a", 0.765, 0.3877, 0.029], ["O", "1a", 0.0564, 0.8386, 0.2008], ["O", "1a", 0.1326, 0.2325, 0.6097], ["O", "1a", 0.1253, 0.9094, 0.5055], ["O", "1a", 0.2293, 0.3823, 0.3297], ["O", "1a", 0.2721, 0.9643, 0.8332], ["O", "1a", 0.343, 0.071, 0.2556], ["O", "1a", 0.4622, 0.464, 0.593], ["O", "1a", 0.4892, 0.3058, 0.0601], ["O", "1a", 0.5293, 0.7732, 0.3385], ["O", "1a", 0.6112, 0.7278, 0.7257], ["O", "1a", 0.6708, 0.8537, 0.0152], ["O", "1a", 0.7875, 0.4357, 0.8398], ["O", "1a", 0.7772, 0.0251, 0.7731], ["O", "1a", 0.8087, 0.5334, 0.1419], ["O", "1a", 0.9533, 0.5393, 0.5555], ["O", "1a", 0.9974, 0.2367, 0.0783]], "relaxed_in": "r²SCAN", "starting_structure": "a calculated one from the Alexandria database"}, "ground_state": {"method": "r²SCAN", "program": "dft", "energy_above_hull_meV_per_atom": 57, "magnetic_order": "none"}, "notes_on_the_results": {"notes": ["Of the 2.25 that the ions add to the mean permittivity, 0.18 comes from the vibration at 426 cm⁻¹ (kinetic energy 69% O and 20% Si). The polar vibrations' mean frequency, weighted by what each adds and taken over inverse squares, is 238 cm⁻¹. That leaves out those under 66 cm⁻¹, which together add only 0.01.", "The lowest optical vibration's kinetic energy is 77% O and 19% Si, and the highest one's 77% O and 21% Si."]}, "run_times": {"this_property": ["r²SCAN DFPT Γ-point phonons, permittivity and Born charges with their ground state (25 atoms, 32 k-points, further k-points of its own for the field's response): 96 s on 16 vCPUs (Intel Xeon)."]}}